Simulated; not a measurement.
{"formula": "Cu5ZnAl", "space_group": "Cmcm", "property": "relaxed structure and formation energy", "method": {"name": "r²SCAN", "program": "dft", "known_error": "On alloys and other crystals with few anions or none in our tests, it missed measured formation enthalpies by 0.05 eV per atom and volumes by 1.5% on average. Its competing phases and elements may have used any of our builds. Put on one zero, their energies agreed within 0.13 meV per atom in nine of ten, but about one magnetic run in fifty ended in another state."}, "notes": ["A learned potential took the relaxation's first steps, and DFT finished it. No distortion of lower symmetry was looked for, except any that an order of spins or orbitals brings, so the crystal may be unstable against one.", "The hull is built from a list of measured and predicted phases of these elements, in the same method. Most of those were relaxed by a learned potential and then loosely by DFT, which in a few left the potential's cell as it was.", "In our tests the cohesive energies of 22 transition metals missed by 0.4 eV per atom on average, and a compound carries its elements' errors in proportion.", "The states at the Fermi level are averaged over about 0.1 eV.", "A label such as Cu1 counts that element's sites, in the structure's order.", "The formation energy is relative to fcc Cu, hcp Zn and fcc Al.", "Our list of phases has no other structure of this formula, so none was compared."], "values": {"formation_energy_eV_per_atom": -0.056, "energy_above_hull_meV_per_atom": 96, "cohesive_energy_eV_per_atom": 3.56, "band_gap_eV": 0.0, "states_at_fermi_level_per_eV_per_atom": 0.28, "unenhanced_sommerfeld_coefficient_mJ_per_K2_per_mol_of_atoms": 0.66, "density_g_per_cm3": 7.61, "volume_Å3_per_atom": 12.78, "magnetic_order": "none", "dimensions_of_bonding": 3, "is_polar": false, "nearest_neighbours_Å": {"Cu–Zn": 2.37, "Cu–Al": 2.44}, "neighbours": {"Cu1": "2 Zn at 2.37 and 2.71 Å, 8 Cu (4 at 2.44 and 4 at 2.71 Å) and 2 Al at 2.48 Å [distorted cuboctahedron]", "Cu2": "2 Al at 2.44 and 2.65 Å, 7 Cu at 2.44 to 2.71 Å and 2 Zn at 2.48 and 2.68 Å", "Zn": "10 Cu at 2.37 to 2.71 Å and 2 Al at 3.08 Å", "Al": "10 Cu (4 at 2.44, 2 at 2.48 and 4 at 2.65 Å) and 2 Zn at 3.08 Å"}, "lowest_mixture_of_other_formulas": [{"formula": "Cu10Al3", "space_group": "P6_3/m", "share_of_atoms": 0.619, "formation_energy_eV_per_atom": -0.188, "structure_is_by_analogy": true}, {"formula": "Cu3Zn", "space_group": "Pm-3m", "share_of_atoms": 0.251, "formation_energy_eV_per_atom": -0.076, "structure_is_by_analogy": true}, {"formula": "Cu5Zn8", "space_group": "I-43m", "share_of_atoms": 0.13, "formation_energy_eV_per_atom": -0.126, "structure_is_from": "the Materials Project"}], "energy_above_that_mixture_meV_per_atom": 96}, "structure": {"cell": {"a": 7.238, "b": 5.077, "c": 9.74}, "sites": [["Cu", "4c", 0, 0.0971, 0.25], ["Cu", "16h", 0.2189, 0.356, 0.1153], ["Zn", "4c", 0, 0.6301, 0.25], ["Al", "4a", 0, 0, 0]], "relaxed_in": "r²SCAN", "before_relaxation": {"source": "a calculated one from the Alexandria database", "space_group": "Cmcm", "cell": {"a": 7.235, "b": 5.14, "c": 9.977}, "sites": [["Cu", "4c", 0, 0.0963, 0.25], ["Cu", "16h", 0.2161, 0.3571, 0.1135], ["Zn", "4c", 0, 0.6322, 0.25], ["Al", "4a", 0, 0, 0]]}}, "notes_on_the_results": {"notes": ["No lower state came from starting with parallel spins."]}, "run_times": {"relaxation_and_ground_state": ["The learned potential PET-MAD, first guess at the structure, which DFT may not use (14 atoms): 18 s on 4 vCPUs (AMD EPYC).", "r²SCAN single point, 4 runs (14 atoms): from 19 s (192 k-points, light settings) to 37 s (192 k-points, spin-polarised, light settings) on 4 vCPUs (Intel Xeon), summing to 1.9 min.", "r²SCAN single point (14 atoms, 512 k-points): 15 s on 16 vCPUs (Intel Xeon).", "r²SCAN relaxation, 2 runs (14 atoms): 23 s (216 k-points, 6 steps) and 32 s (512 k-points, 4 steps) on 16 vCPUs (Intel Xeon).", "r²SCAN single point with band energies (14 atoms, 256 k-points, bands at 223 k-points): 43 s on 16 vCPUs (Intel Xeon).", "Together these used 39 vCPU-minutes."]}}